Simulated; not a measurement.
{"material": "amorphous Ge₃₀As₂₁Se₄₉", "family": "selector and phase-change alloys", "design": {"base": "Se", "second": "Ge", "second_percent": 30, "third": "As", "third_percent": 21, "fourth": null, "fourth_percent": 0}, "nominal_atomic_percent": {"As": 21.0, "Ge": 30.0, "Se": 49.0}, "method": "One cell of this glass, which learned potentials quenched from the melt and DFT then relaxed. One cell's values scatter about the glass's. The melts were cooled under a load, which was chosen to bring six trial glasses near their measured densities. So fast a quench leaves more disorder than a real glass has, and the composition may really crystallise or unmix. VASP then calculated the cells in r²SCAN+rVV10 at one k-point, without spin. A cell counts as relaxed if no force is over 0.15 eV/Å. A learned potential proposes how the ions follow a strain or a field, and directions in which it slides are pinned. That can leave one cell's modulus a fifth too high. The moduli are Voigt's averages, an upper bound. Neighbours are counted within 0.4 Å of the sum of their covalent radii but not across four-membered rings, and their means are over the atoms. The mean bond length averages each kind of bond's median. The formation energy is from the elements' crystals and molecules, whose runs had their own cutoff and k-meshes, with no correction. The electrons' responses are plain r²SCAN's. The spectrum is of independent electrons on a finer mesh, with the empty bands raised by HSE06's shift. Tauc's line is fitted where α is 100,000 to 400,000 per cm. The index is at 1550 nm, from that spectrum alone. The index leaves out the defects' absorption, below the Tauc gap or under 0.25 eV in r²SCAN. A nearly gapless cell's index can be a fifth from the others'.", "check_against_measurements": {"summary": "Against measurements on chalcogenide films and glasses, this method's mean error, and its root-mean-square error in a change, were: density 3% low and 4% (32 cases, and 1 with no value); Young's modulus 14% low and 20% (32 cases); index 7% high and 11% (18 cases); dielectric constant κ 4% high and 24% (8 cases, and 2 with no value); Tauc gap 22% low and 29% (27 cases). Over amorphous materials of all sorts, they were 1% high and 2% for 50 bond lengths, and 1% high and 13% for 53 coordination numbers. Between like materials the Tauc gap did no better than predicting no change. There were too few cases to judge dielectric constant κ. No formation energy or thermal conductivity was compared.", "properties": {"density": {"bar": "met", "least_change_taken_as_resolved": "10%"}, "Young's modulus": {"bar": "missed, with an error in a change of 20%, against a bar of 13% and 44% for predicting no change", "least_change_taken_as_resolved": "22%"}, "refractive index": {"bar": "missed, with an error in a change of 11%, against a bar of 3.5% and 22% for predicting no change", "least_change_taken_as_resolved": "13%"}, "mean bond length": {"bar": "missed, with an error in a change of 2.7% among films, against a bar of 2% and 22% for predicting no change", "least_change_taken_as_resolved": "4%"}, "mean coordination number": {"bar": "missed, with an error in a change of 13% (15% among films), against a bar of 10% and 69% for predicting no change", "least_change_taken_as_resolved": "17%"}}, "failed": {"Tauc gap, between like materials": "an error in a change of 29%, against a bar of 9% and 24% for predicting no change"}}, "atoms_in_the_cell": {"As": 20, "Ge": 29, "Se": 47}, "density_g_per_cm3": 4.538, "youngs_modulus_gpa": 24.795, "mean_coordination": 2.75, "mean_bond_length_angstrom": 2.426, "formation_energy_ev_per_atom": -0.099, "static_dielectric_constant": 13.322, "refractive_index": 3.114, "tauc_gap_ev": 1.117, "bulk_modulus_gpa": 19.545, "shear_modulus_gpa": 9.621, "electronic_dielectric_constant": 8.962, "hse06_gap_between_levels_at_gamma_ev": 1.073, "failures": [], "structure_from_the_learned_potential": {"cubic_cell_side_angstrom": 13.879, "positions_angstrom": {"As": [[8.158, 9.276, 12.239], [6.143, 4.227, 3.246], [0.789, 5.143, 3.264], [5.344, 2.705, 6.874], [6.805, 3.737, 0.821], [8.579, 13.784, 4.235], [13.577, 6.337, 1.357], [2.366, 10.175, 12.154], [8.212, 8.163, 7.146], [10.927, 0.532, 7.209], [8.856, 1.403, 6.174], [5.74, 13.191, 11.378], [0.059, 2.926, 2.576], [11.295, 5.996, 2.405], [4.218, 2.745, 9.126], [3.789, 3.553, 2.908], [1.564, 2.284, 11.09], [0.138, 3.623, 0.382], [2.571, 0.852, 9.274], [0.091, 8.432, 2.673]], "Ge": [[5.421, 3.927, 12.478], [2.485, 4.384, 8.524], [10.502, 5.948, 8.99], [12.59, 5.562, 4.507], [3.086, 13.239, 4.856], [9.346, 11.196, 11.187], [3.383, 2.91, 5.338], [6.336, 1.609, 12.194], [10.928, 0.147, 3.533], [8.731, 4.184, 11.798], [8.282, 8.496, 2.401], [4.824, 10.14, 5.284], [13.358, 1.09, 11.768], [7.729, 11.162, 13.788], [2.556, 8.549, 3.133], [7.882, 5.668, 6.701], [13.847, 11.728, 2.371], [9.892, 12.173, 7.448], [4.518, 1.289, 2.28], [12.759, 12.245, 10.574], [5.769, 6.557, 2.495], [12.911, 6.046, 7.913], [2.017, 7.828, 10.063], [10.122, 3.207, 5.071], [0.043, 10.051, 7.572], [5.56, 10.69, 9.178], [4.582, 9.605, 13.31], [2.267, 12.495, 2.642], [11.466, 10.938, 4.721]], "Se": [[1.783, 1.185, 5.608], [2.805, 0.259, 1.016], [5.545, 5.094, 6.503], [12.242, 3.705, 6.042], [11.47, 0.363, 10.504], [11.491, 10.276, 10.869], [5.489, 12.121, 13.569], [0.201, 12.265, 8.645], [3.644, 10.573, 2.27], [12.544, 7.442, 5.918], [3.361, 11.772, 6.632], [6.663, 1.315, 0.919], [12.239, 2.225, 13.496], [8.995, 5.252, 4.603], [11.266, 10.201, 7.122], [11.937, 12.979, 1.667], [6.775, 5.453, 11.289], [12.307, 13.532, 5.432], [2.971, 10.03, 9.756], [10.688, 2.433, 2.874], [0.07, 10.782, 4.562], [8.942, 4.249, 8.258], [3.559, 6.451, 8.99], [9.035, 7.865, 9.357], [6.023, 9.148, 11.165], [10.8, 5.165, 11.259], [8.366, 1.948, 11.025], [3.179, 8.249, 5.357], [3.352, 13.387, 11.178], [3.567, 6.924, 1.694], [7.966, 10.858, 2.237], [5.288, 0.003, 4.118], [2.184, 7.753, 12.421], [0.179, 12.791, 12.502], [8.292, 12.087, 9.216], [9.218, 12.802, 12.96], [5.85, 8.809, 7.534], [13.841, 9.92, 0.817], [0.482, 3.944, 9.711], [10.652, 8.317, 2.708], [6.77, 7.921, 4.173], [3.379, 4.39, 13.16], [7.253, 7.19, 0.702], [8.366, 11.835, 5.61], [2.018, 4.678, 6.197], [9.084, 3.952, 0.295], [13.594, 8.18, 9.45]]}}, "structure_relaxed_by_dft": {"cubic_cell_side_angstrom": 13.885, "positions_angstrom": {"As": [[8.236, 9.379, 12.356], [6.172, 4.118, 3.015], [0.782, 5.221, 3.22], [5.335, 2.749, 6.798], [6.783, 3.409, 0.665], [8.528, 13.846, 4.37], [13.553, 6.409, 1.352], [2.503, 10.094, 12.367], [8.116, 8.23, 7.044], [10.961, 0.592, 7.314], [8.876, 1.481, 6.267], [5.873, 13.243, 11.384], [13.876, 3.018, 2.441], [11.263, 6.056, 2.415], [4.193, 2.844, 9.031], [3.806, 3.43, 2.788], [1.578, 2.277, 11.035], [0.1, 3.701, 0.249], [2.705, 0.804, 9.291], [0.147, 8.443, 2.703]], "Ge": [[5.523, 3.57, 12.308], [2.351, 4.389, 8.385], [10.496, 6.098, 9.035], [12.594, 5.609, 4.498], [3.014, 13.173, 4.949], [9.407, 11.29, 11.308], [3.396, 2.937, 5.253], [6.35, 1.722, 10.81], [10.856, 0.148, 3.586], [8.757, 4.275, 11.797], [8.263, 8.517, 2.429], [4.909, 10.099, 5.47], [13.42, 1.02, 11.759], [7.736, 11.255, 0.006], [2.627, 8.526, 3.089], [7.868, 5.726, 6.663], [13.778, 11.736, 2.403], [9.904, 12.236, 7.558], [4.596, 1.157, 2.336], [12.844, 12.165, 10.593], [5.809, 6.473, 2.355], [12.908, 6.142, 8.001], [1.987, 7.87, 10.091], [10.088, 3.241, 5.036], [0.007, 10.03, 7.529], [5.642, 10.89, 9.377], [4.758, 9.623, 13.492], [2.211, 12.471, 2.703], [11.415, 10.984, 4.798]], "Se": [[1.764, 1.218, 5.557], [2.768, 0.237, 1.112], [5.527, 5.166, 6.536], [12.224, 3.697, 5.951], [11.489, 0.226, 10.536], [11.488, 10.254, 10.928], [5.497, 12.075, 13.689], [0.284, 12.199, 8.663], [3.599, 10.55, 2.193], [12.442, 7.469, 5.966], [3.347, 11.748, 6.777], [6.64, 1.068, 1.085], [12.317, 2.106, 13.528], [8.93, 5.261, 4.54], [11.25, 10.241, 7.214], [11.73, 12.798, 1.743], [6.733, 5.454, 11.419], [12.274, 13.569, 5.487], [3.015, 10.065, 9.928], [10.572, 2.395, 2.843], [0.006, 10.811, 4.61], [8.979, 4.376, 8.241], [3.428, 6.473, 8.921], [8.957, 7.978, 9.26], [6.108, 9.214, 11.265], [10.752, 5.472, 11.364], [8.743, 2.099, 10.855], [3.2, 8.246, 5.339], [3.487, 13.603, 11.358], [3.597, 6.86, 1.621], [7.963, 10.892, 2.329], [5.208, 13.778, 4.243], [2.163, 7.655, 12.432], [0.282, 12.728, 12.497], [8.298, 12.144, 9.355], [9.23, 12.918, 13.042], [5.799, 8.82, 7.632], [13.846, 9.914, 0.84], [0.375, 3.887, 9.611], [10.621, 8.352, 2.795], [6.66, 7.881, 4.103], [3.479, 3.983, 13.167], [7.419, 7.161, 0.685], [8.323, 11.907, 5.772], [1.994, 4.722, 6.038], [9.079, 3.812, 0.268], [13.548, 8.223, 9.463]]}}, "run_times": ["melt and quench on a learned NEP in LAMMPS, and an anneal on PET-MAD-S 1.6, 6 runs (96 to 104 atoms): 1,106 to 1,246 s each on 4 vCPUs (AMD EPYC, Intel Xeon).", "r²SCAN+rVV10 relaxation in VASP, 6 runs (96 to 104 atoms): 386 to 1,347 s each on 16 vCPUs (AMD EPYC, Intel Xeon).", "r²SCAN response to a field in VASP, 4 runs (96 to 104 atoms): 1,701 to 4,171 s each on 16 vCPUs (AMD EPYC, Intel Xeon).", "r²SCAN+rVV10 force constants in VASP, 4 runs (96 to 104 atoms): 495 to 1,031 s each on 16 vCPUs (AMD EPYC, Intel Xeon).", "r²SCAN+rVV10 elastic constants in VASP, 6 runs (96 to 104 atoms): 657 to 1,148 s each on 16 vCPUs (AMD EPYC, Intel Xeon).", "HSE06 levels in VASP, 4 runs (96 to 104 atoms): 161 to 237 s each on 16 vCPUs (AMD EPYC).", "r²SCAN optical spectrum in VASP, 4 runs (96 to 104 atoms): 403 to 677 s each on 16 vCPUs (AMD EPYC, Intel Xeon)."]}